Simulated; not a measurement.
{"property": "core-level binding energies and their shifts (XPS)", "molecule": "Et2S", "molecule_name": "diethyl sulfide", "structure_from": "One conformer of a single free molecule, which r²SCAN+rVV10 in our DFT code relaxed from the learned potential OrbMol's. Some such vapours are largely dimers, and some of these compounds may never have been made.", "definition": "A binding energy is the energy that takes one electron out of that atom's core shell, with the other electrons relaxed and the nuclei held, as in the main line of an X-ray photoelectron spectrum (XPS). It counts from the vacuum level. A shift is this line less the other, so that a positive one is a higher binding energy. Its initial-state part is the change in the depth of the shell's Kohn–Sham level without a hole, and its final-state part is the rest, which is negative where the hole is better screened. Satellites, multiplets and vibrations are left out.", "method": "Plane-wave PAW DFT in VASP 6.6.1, in r²SCAN, HSE06, RPBE and PBEsol, all on that one structure, with a cutoff of 450 eV, real-space projectors, Gaussian smearing of 0.05 eV and a cube 16 Å wide, with the Coulomb kernel cut off. The PAW files are C, S_GW and H. Each energy is the difference of two self-consistent total energies, with and without the hole (ΔSCF). The hole is spherical and has no spin, and the rest of the core is frozen. The runs have no spin. The electron leaves the molecule. With a hole the bands' fillings are held, with few or no empty bands, so VASP's warnings of too few bands and of their order are expected. The energy is minimised until a step gains under 3 meV, or for at most 40 steps (twice, if those still gain over 30), in PBEsol from the ground state's orbitals, and then in each other functional from the last one's. That aims at the state which grows out of the ground state, though where the hole pulls an empty level down, electrons can drift into it. Charges are Bader's, from critic2, and count the hole's own. They're only a rough guide to a shift, since a hole makes its atom's basin swell, and the border between two atoms of one element moves easily.", "scale": "The calculation gives only differences, so each functional is made to match one measured line of each element, which no shift depends on: C 1s at 290.84 eV in CH4 gas (as given by Wang and Chong, 2025); S 2p3/2 at 170.2 eV in H2S gas (as given by Jolly, 1980).", "known_errors": "Our lab check was on free molecules. r²SCAN missed 90 measured shifts between two gases or two atoms of one by 0.14 eV on average, or 7% of their mean size (HSE06 by 0.16 eV, RPBE by 0.21 eV and PBEsol by 0.17 eV), and by 0.8 at most, and had the right sign in 86 of the 86 of 0.2 eV or more. That met our own marks. On the molecules by which we chose the PAW files, r²SCAN's shifts differed on average from those of all-electron PySCF, whose whole core relaxes, by 0.05 eV for C (1%; 10 molecules; 0.03 eV in the final-state part alone) and 0.29 eV for S (6%; 6 molecules; 0.05 eV in the final-state part alone). A line also depends on its structure: bonds 0.02 Å shorter moved one molecule's Hf 4f by 0.22 eV.", "second_code": "PySCF repeated the shifts on the same structures, also with a spherical hole that has no spin, but always in the line's own shell, and with the whole core relaxed. Its r²SCAN has all electrons, scalar relativity (X2C), and Dyall's triple-zeta basis, with its core functions on the hole's atom. That missed 84 of our check's measured shifts by 0.14 eV on average, or 7%, where VASP's r²SCAN missed them by 0.13. Its CCSD(T) correlates the valence of a Hartree–Fock state, in which our own script holds the hole as a fixed potential. It has no relativity, and def2-TZVP, which is uncontracted on the hole's atom. That missed 59 of our check's measured shifts by 0.07 eV on average, or 3%, where VASP's r²SCAN missed them by 0.10.", "lines": [{"line": "C 1s", "atom": "C1", "which_is": "C bonded to 3 H and C", "atoms_like_it_with_itself": 2, "bond_lengths_ang": {"H": [1.09, 1.09, 1.09], "C": [1.52]}, "binding_energy_eV": {"r²SCAN": 290.68, "HSE06": 290.69, "RPBE": 290.63, "PBEsol": 290.7}, "shifts": [{"from": "free CH4's C bonded to 4 H", "eV": {"r²SCAN": -0.16, "HSE06": -0.15, "RPBE": -0.21, "PBEsol": -0.14}, "initial-state_part_in_r²SCAN_eV": 0.49, "final-state_part_in_r²SCAN_eV": -0.65}], "that_shift_in_PySCF": {"eV": {"r²SCAN": -0.16, "CCSD(T)": -0.14}}, "in_r²SCAN": {"bader_charge_without_and_with_the_hole_e": [0.13, -1.09]}}, {"line": "C 1s", "atom": "C2", "which_is": "C bonded to 2 H, C and S", "atoms_like_it_with_itself": 2, "bond_lengths_ang": {"H": [1.09, 1.09], "C": [1.52], "S": [1.81]}, "binding_energy_eV": {"r²SCAN": 291.08, "HSE06": 291.1, "RPBE": 291.01, "PBEsol": 291.12}, "shifts": [{"from": "free CH4's C bonded to 4 H", "eV": {"r²SCAN": 0.24, "HSE06": 0.26, "RPBE": 0.17, "PBEsol": 0.28}, "initial-state_part_in_r²SCAN_eV": 1.32, "final-state_part_in_r²SCAN_eV": -1.08}], "that_shift_in_PySCF": {"eV": {"r²SCAN": 0.23, "CCSD(T)": 0.18}}, "in_r²SCAN": {"bader_charge_without_and_with_the_hole_e": [-0.08, -1.12]}}, {"line": "S 2p3/2", "atom": "S3", "which_is": "S bonded to 2 C", "atoms_like_it_with_itself": 1, "bond_lengths_ang": {"C": [1.81, 1.81]}, "binding_energy_eV": {"r²SCAN": 168.44, "HSE06": 168.48, "RPBE": 168.43, "PBEsol": 168.53}, "shifts": [{"from": "free H2S's S bonded to 2 H", "eV": {"r²SCAN": -1.76, "HSE06": -1.72, "RPBE": -1.77, "PBEsol": -1.67}, "initial-state_part_in_r²SCAN_eV": -0.74, "final-state_part_in_r²SCAN_eV": -1.02}], "that_shift_in_PySCF": {"eV": {"r²SCAN": -1.75, "CCSD(T)": -1.63}}, "in_r²SCAN": {"bader_charge_without_and_with_the_hole_e": [-0.04, 0.03]}}], "agreement_of_the_functionals": {"shifts_whose_sign_they_agree_on": 3, "shifts_whose_sign_they_disagree_on": 0, "their_mean_span": "0.10 eV, or 13% of the shifts' mean size"}, "structure": {"about": "In Å. The atoms with lines are numbered.", "atoms": ["C1 0.00 0.00 0.00", "C2 1.09 0.78 -0.70", "S3 2.14 -0.20 -1.81", "C 3.67 -0.82 0.46", "C 2.85 -1.42 -0.67", "H 4.12 -1.62 1.06", "H 3.05 -0.23 1.13", "H 4.46 -0.18 0.07", "H 3.47 -2.04 -1.32", "H 2.06 -2.06 -0.29", "H 0.66 1.54 -1.37", "H 1.72 1.32 0.01", "H 0.42 -0.74 0.69", "H -0.63 0.67 0.59", "H -0.63 -0.53 -0.72"]}, "run_times": ["a molecule's ground state and core hole in PySCF, in r²SCAN, 3 runs (15 atoms): 113 to 137 s each on 16 vCPUs (AMD EPYC, Intel Xeon).", "a molecule's ground state and core hole in PySCF, in CCSD(T), 3 runs (15 atoms): 746 to 1,012 s each on 16 vCPUs (AMD EPYC, Intel Xeon)."]}